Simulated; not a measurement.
{"material": "amorphous SiO₂/largely crystalline HfO₂ with an oxide layer of 75% Ti and 25% Tb", "family": "dipole layers between amorphous silica and largely crystalline hafnia", "design": {"dopant": "Tb", "codopant": "Ti", "share": 75}, "added_cations_1e14_per_cm2": {"Tb": 1.81, "Ti": 5.44}, "method": "Learned potentials made this structure. NEP89 quenched the two films, and PET-MAD relaxed them, and then, with every mass set to 25 u, melted the middle of the stack at 5000 K, held it at 3200 K for 4.5 ps, cooled it to 1400 K in 9 ps and then to 100 K, and relaxed it. r²SCAN in our DFT code at 500 eV (PAW, Γ point, dipole correction) then relaxed it for up to 12 steps, towards 0.12 eV/Å. Atoms tagged 0 stayed where the potentials put them, and those tagged 2 moved as one body. The undoped stacks' and crystalline oxides' values were calculated beforehand in our DFT code, with the same PAW files. A threshold shift is the vacuum step of a blank, which is the same stack with a layer of HfO₂, less this stack's. The learned potential is poor for open 4f shells, so it melted Y in place of Tb, and only the DFT relaxation tells the two apart. There Tb is trivalent, with its 4f electrons held in the core, so their levels are left out of the gap.", "check_against_measurements": "This method missed its check: for six elements, differences between mean shifts were 0.32 V off, where 0.25 was allowed and predicting no change gives 0.44. That supports a large change's direction, and not its size. The other quantities are unchecked. No measured shift was compared for Tb. Measured with Ti alone, in other stacks: about +0.25 V for 1 nm of its oxide (Maeng et al., Applied Physics Letters 96, 082905, 2010).", "limits": "There is no silicon channel, gate metal or fixed charge, and the layer was put at the interface by hand. The potentials have no explicit long-range electrostatics. PET-MAD's energies favour large dipoles more than r²SCAN's do, so it probably exaggerates differences between layers. The slab's free faces can set its gap. The melt's height is fixed by an assumed volume for each oxide, which the added thickness mostly repeats.", "note": "This is one small glass. Its step scatters from glass to glass by 0.6 to 1.2 V, depending on the layer, so only the mean of many is a prediction. A state's shares are as our DFT code divides it among the atoms, and another division would give other shares.", "caution": "Some of these results are doubtful; see the notes after them.", "zero_of_the_shifts": "The blank only adds HfO₂ to HfO₂, which should shift nothing, yet its vacuum step lies 0.26 ± 0.05 V from that of the stack with no layer, for an unknown cause. So the zero of these shifts is unsure by about that much, and those from the blank were mostly more negative than the measured ones. This layer's mean shift is negative from the blank and positive from the stack with no layer, so the calculation doesn't show which way it moves a threshold.", "threshold_shift_of_all_cells_V": {"mean": -0.127, "standard_error": 0.06, "cells": 128, "mean_from_the_stack_with_no_layer": 0.138}, "r2SCAN": {"vacuum_step_hafnia_less_silica_eV": -0.933, "slab_gap_eV": 2.883, "highest_filled_state_shares": {"Si": 0.0, "O": 0.94, "Hf": 0.05, "Ti": 0.01, "Tb": 0.0}, "lowest_empty_state_shares": {"Si": 0.0, "O": 0.19, "Hf": 0.02, "Ti": 0.79, "Tb": 0.0}, "threshold_shift_V": -0.607, "largest_force_left_eV_per_angstrom": 0.102, "dopants": {"Tb": {"effective_coordination_number": 6.33, "oxygen_bond_angstrom": 2.316, "share_of_its_oxygens_on_Si": 0.14, "share_of_its_oxygens_on_Hf": 0.64}, "Ti": {"effective_coordination_number": 4.3, "oxygen_bond_angstrom": 1.863, "share_of_its_oxygens_on_Si": 0.19, "share_of_its_oxygens_on_Hf": 0.67}}, "Si_O_Si_bridges": 44, "oxygens_on_one_Si": 8, "O_O_bonds": 0}, "structure_from_the_learned_potentials": {"cell_angstrom": [10.5, 10.5, 30.0], "elements": "Si O Si O O O O Si Si Si O Si Si O O O O O Si O O O Si Si O O Si O O Si Si O Si O O O O O Si O O Si O O O O O Si Si O O O O Si Si O O O O O O Si Si O O O O Si O Si O O O Hf Hf O Hf Hf O Hf Hf O O O O O O O O O Hf Hf Hf O O O O O O O Hf Hf Hf Hf O O O O Hf O O O Hf O O Hf O O O O O Hf O O O O O Hf O O O O Hf O Hf Hf Hf Hf O O O O O Hf O Ti Ti Ti O Ti Tb O O Tb O O O O Ti Ti O O O O O O O", "tags": "11111001000011011001110101010110000100111000010100101100000111001011101122211121121121111122211112121112121211111212221211212212111211111211122111111111111111111111111", "positions_angstrom": [[6.38, 6.81, 10.08], [0.492, 9.971, 12.793], [1.842, 4.832, 12.054], [3.759, 10.268, 11.481], [7.289, 0.285, 10.254], [4.228, 0.771, 6.391], [3.615, 0.023, 8.746], [10.356, 6.763, 10.522], [8.544, 1.323, 6.507], [1.654, 8.799, 7.012], [7.317, 7.693, 6.489], [6.32, 3.353, 6.544], [8.017, 5.786, 12.16], [7.345, 3.028, 10.407], [10.498, 6.438, 8.933], [6.612, 5.771, 11.307], [8.852, 6.716, 11.088], [3.289, 8.769, 6.842], [4.272, 9.977, 7.361], [6.545, 8.324, 10.697], [9.912, 2.595, 10.448], [7.805, 6.196, 13.673], [1.027, 1.058, 6.223], [5.936, 2.923, 9.611], [3.034, 5.487, 8.408], [5.122, 1.721, 10.308], [7.544, 6.204, 7.131], [0.32, 8.246, 10.92], [8.376, 9.32, 8.372], [4.781, 0.991, 11.682], [8.642, 2.95, 11.372], [3.107, 3.1, 7.518], [0.102, 6.146, 7.353], [7.594, 2.522, 5.959], [7.888, 10.376, 6.092], [8.733, 1.863, 12.598], [9.104, 5.886, 6.824], [1.35, 9.315, 8.553], [1.018, 2.571, 10.498], [9.819, 10.484, 10.255], [0.679, 5.727, 11.444], [2.081, 4.222, 8.053], [1.308, 1.248, 7.828], [0.946, 4.78, 7.045], [2.177, 1.953, 5.445], [1.557, 3.222, 11.898], [8.712, 1.345, 8.152], [7.121, 9.651, 11.405], [7.343, 9.203, 7.092], [6.665, 4.953, 6.551], [4.432, 2.102, 12.789], [1.139, 9.95, 5.964], [5.995, 10.391, 12.361], [3.949, 5.43, 9.778], [8.544, 0.18, 9.276], [5.803, 9.532, 7.483], [6.145, 2.661, 8.022], [0.892, 7.412, 6.703], [7.179, 6.339, 8.71], [8.822, 4.376, 12.073], [1.444, 3.657, 9.398], [8.417, 2.394, 14.119], [2.012, 0.276, 8.94], [4.918, 3.121, 5.707], [3.169, 5.216, 11.198], [10.025, 1.533, 5.863], [1.721, 1.123, 10.294], [10.061, 9.525, 11.562], [5.016, 4.231, 9.687], [3.613, 2.255, 6.218], [4.786, 6.806, 9.761], [8.521, 9.331, 12.141], [1.979, 9.668, 22.706], [8.985, 7.996, 23.837], [0.246, 5.56, 22.228], [0.21, 6.404, 20.338], [8.992, 2.704, 21.628], [5.422, 8.309, 16.59], [8.994, 4.57, 22.734], [3.636, 5.766, 17.917], [5.346, 7.837, 20.107], [7.236, 6.751, 23.965], [3.732, 3.643, 21.191], [7.272, 1.208, 21.413], [5.483, 1.604, 23.411], [3.282, 10.207, 14.026], [5.857, 9.698, 19.672], [3.087, 7.804, 12.806], [2.321, 4.81, 16.714], [4.37, 9.705, 17.435], [3.726, 0.269, 23.244], [7.227, 0.268, 23.255], [5.482, 8.005, 23.83], [3.465, 9.007, 20.115], [1.789, 0.011, 18.02], [10.044, 5.634, 15.953], [1.196, 10.495, 15.578], [3.738, 9.191, 24.547], [1.946, 1.549, 19.837], [8.986, 1.6, 23.427], [0.187, 0.512, 19.41], [0.875, 4.184, 15.588], [3.763, 0.345, 19.157], [3.746, 5.563, 22.227], [3.681, 6.283, 20.222], [1.984, 1.604, 23.409], [7.255, 6.865, 20.247], [1.974, 7.097, 22.03], [5.535, 2.739, 17.524], [3.866, 1.062, 21.4], [7.111, 3.263, 14.008], [2.132, 7.182, 18.171], [2.029, 2.62, 21.59], [5.496, 4.577, 22.724], [9.458, 7.484, 17.954], [0.225, 0.266, 23.254], [5.476, 7.096, 22.024], [3.735, 6.749, 23.968], [7.127, 1.279, 17.592], [0.231, 9.186, 24.555], [3.602, 1.766, 17.477], [7.273, 0.552, 19.468], [7.225, 9.189, 24.555], [4.959, 3.272, 15.646], [1.995, 4.574, 22.725], [0.236, 6.745, 23.974], [7.242, 3.712, 21.132], [7.25, 5.561, 22.226], [0.259, 3.61, 21.212], [9.597, 3.11, 15.025], [8.675, 9.694, 19.827], [5.484, 9.669, 22.695], [3.778, 3.372, 14.129], [7.134, 6.681, 16.344], [8.833, 2.341, 17.104], [9.103, 7.719, 19.958], [5.456, 2.646, 21.573], [1.982, 8.0, 23.835], [0.531, 9.007, 19.711], [9.075, 1.98, 19.312], [0.012, 1.032, 21.403], [8.988, 7.093, 22.029], [8.979, 9.664, 22.709], [1.968, 7.653, 20.091], [2.01, 4.921, 13.709], [1.956, 1.447, 16.675], [3.588, 6.814, 14.398], [1.641, 9.47, 14.17], [4.261, 6.554, 16.139], [8.655, 10.02, 16.062], [0.954, 8.645, 17.077], [9.648, 8.566, 15.5], [4.984, 8.172, 14.448], [6.517, 4.994, 15.076], [4.534, 5.281, 13.877], [7.414, 3.691, 16.945], [2.212, 2.534, 15.084], [5.417, 1.807, 19.489], [4.223, 9.169, 12.92], [8.884, 6.977, 16.284], [0.542, 2.611, 17.115], [4.898, 4.339, 18.369], [8.286, 1.102, 15.166], [7.209, 9.241, 16.633], [1.983, 7.884, 15.142], [9.654, 0.186, 17.442], [5.192, 7.196, 18.273]]}, "structure_after_r2SCAN": {"cell_angstrom": [10.5, 10.5, 30.0], "elements": "Si O Si O O O O Si Si Si O Si Si O O O O O Si O O O Si Si O O Si O O Si Si O Si O O O O O Si O O Si O O O O O Si Si O O O O Si Si O O O O O O Si Si O O O O Si O Si O O O Hf Hf O Hf Hf O Hf Hf O O O O O O O O O Hf Hf Hf O O O O O O O Hf Hf Hf Hf O O O O Hf O O O Hf O O Hf O O O O O Hf O O O O O Hf O O O O Hf O Hf Hf Hf Hf O O O O O Hf O Ti Ti Ti O Ti Tb O O Tb O O O O Ti Ti O O O O O O O", "tags": "11111001000011011001110101010110000100111000010100101100000111001011101122211121121121111122211112121112121211111212221211212212111211111211122111111111111111111111111", "positions_angstrom": [[6.379, 6.801, 10.084], [0.464, 10.025, 12.697], [1.76, 4.879, 12.005], [3.773, 10.11, 11.339], [7.279, 0.279, 10.235], [4.228, 0.771, 6.391], [3.615, 0.023, 8.746], [10.277, 6.762, 10.502], [8.544, 1.323, 6.507], [1.654, 8.799, 7.012], [7.317, 7.693, 6.489], [6.32, 3.353, 6.544], [7.971, 5.776, 12.186], [7.346, 3.068, 10.332], [10.498, 6.438, 8.933], [6.561, 5.778, 11.343], [8.775, 6.707, 11.083], [3.289, 8.769, 6.842], [4.272, 9.977, 7.361], [6.529, 8.319, 10.67], [9.931, 2.632, 10.474], [7.756, 6.171, 13.718], [1.027, 1.058, 6.223], [5.906, 2.909, 9.61], [3.034, 5.487, 8.408], [5.134, 1.681, 10.305], [7.544, 6.204, 7.131], [0.248, 8.234, 10.898], [8.376, 9.32, 8.372], [4.729, 0.874, 11.625], [8.608, 2.966, 11.329], [3.107, 3.1, 7.518], [0.102, 6.146, 7.353], [7.594, 2.522, 5.959], [7.888, 10.376, 6.092], [8.604, 1.828, 12.5], [9.104, 5.886, 6.824], [1.35, 9.315, 8.553], [1.033, 2.572, 10.503], [9.825, 10.507, 10.231], [0.552, 5.679, 11.391], [2.081, 4.222, 8.053], [1.308, 1.248, 7.828], [0.946, 4.78, 7.045], [2.177, 1.953, 5.445], [1.602, 3.238, 11.9], [8.712, 1.345, 8.152], [7.083, 9.65, 11.386], [7.343, 9.203, 7.092], [6.665, 4.953, 6.551], [4.218, 1.93, 12.706], [1.139, 9.95, 5.964], [5.955, 10.364, 12.34], [3.928, 5.433, 9.779], [8.544, 0.18, 9.276], [5.803, 9.532, 7.483], [6.145, 2.661, 8.022], [0.892, 7.412, 6.703], [7.179, 6.339, 8.71], [8.772, 4.366, 12.092], [1.455, 3.654, 9.4], [8.126, 2.344, 13.976], [2.012, 0.276, 8.94], [4.918, 3.121, 5.707], [3.074, 5.296, 11.157], [10.025, 1.533, 5.863], [1.732, 1.126, 10.298], [10.014, 9.531, 11.524], [4.956, 4.195, 9.734], [3.613, 2.255, 6.218], [4.787, 6.79, 9.757], [8.486, 9.326, 12.113], [1.555, 9.545, 22.459], [8.561, 7.873, 23.589], [-0.178, 5.437, 21.981], [-0.215, 6.276, 20.075], [8.572, 2.582, 21.39], [5.053, 8.151, 16.383], [8.57, 4.447, 22.487], [3.264, 5.645, 17.798], [4.916, 7.745, 19.889], [6.812, 6.628, 23.717], [3.312, 3.529, 20.949], [6.865, 1.084, 21.178], [5.059, 1.481, 23.164], [3.234, 10.07, 13.932], [5.395, 9.617, 19.445], [2.784, 7.756, 12.674], [1.911, 4.606, 16.744], [3.971, 9.538, 17.208], [3.302, 0.146, 22.996], [6.803, 0.145, 23.008], [5.058, 7.882, 23.583], [3.039, 8.878, 19.906], [1.434, -0.11, 17.832], [9.785, 5.604, 15.767], [0.996, 10.392, 15.4], [3.313, 9.068, 24.299], [1.54, 1.485, 19.589], [8.562, 1.477, 23.18], [-0.177, 0.424, 19.17], [0.543, 4.081, 15.513], [3.397, 0.186, 18.927], [3.322, 5.44, 21.98], [3.256, 6.165, 19.979], [1.56, 1.481, 23.162], [6.827, 6.724, 20.006], [1.55, 6.974, 21.783], [5.181, 2.633, 17.348], [3.444, 0.942, 21.159], [6.834, 3.216, 13.747], [1.752, 7.088, 17.945], [1.609, 2.507, 21.354], [5.072, 4.454, 22.476], [9.018, 7.42, 17.63], [-0.2, 0.143, 23.006], [5.052, 6.974, 21.777], [3.311, 6.626, 23.72], [6.756, 1.162, 17.38], [-0.193, 9.063, 24.308], [3.274, 1.627, 17.268], [6.871, 0.417, 19.25], [6.801, 9.066, 24.308], [4.624, 3.146, 15.458], [1.571, 4.451, 22.478], [-0.188, 6.622, 23.726], [6.825, 3.59, 20.887], [6.826, 5.438, 21.979], [-0.167, 3.493, 20.97], [9.242, 3.059, 14.941], [8.195, 9.505, 19.58], [5.06, 9.546, 22.447], [3.458, 3.219, 13.94], [6.763, 6.564, 16.192], [8.459, 2.236, 16.934], [8.661, 7.551, 19.648], [5.037, 2.525, 21.329], [1.557, 7.877, 23.588], [0.095, 8.895, 19.43], [8.676, 1.849, 19.098], [-0.39, 0.904, 21.155], [8.564, 6.97, 21.781], [8.555, 9.541, 22.462], [1.519, 7.546, 19.848], [1.808, 4.997, 13.661], [1.622, 1.336, 16.513], [3.266, 6.618, 14.223], [1.56, 9.371, 14.038], [3.865, 6.363, 15.95], [8.255, 9.922, 15.831], [0.527, 8.537, 16.862], [9.256, 8.514, 15.211], [4.784, 7.9, 14.242], [6.163, 4.874, 14.925], [4.265, 5.113, 13.673], [7.048, 3.585, 16.746], [1.862, 2.483, 14.919], [5.039, 1.7, 19.279], [4.07, 8.979, 12.789], [8.502, 6.878, 15.905], [0.165, 2.452, 16.963], [4.56, 4.231, 18.19], [7.92, 1.046, 14.985], [6.777, 9.17, 16.346], [1.707, 7.778, 14.983], [9.285, 0.041, 17.208], [4.823, 7.076, 18.072]]}, "notes_on_the_results": {"known_limit": "Where our DFT code holds a lanthanide's 4f shell in the core, it uses pslibrary's PAW files with an added f projector. That projector was set by agreement with VASP, so a repeat in VASP isn't wholly independent. "}, "run_times": ["melt and quench of 2 cells with the learned potential PET-MAD, 64 runs (167 atoms): 2,082 to 5,155 s each on 4 vCPUs (AMD EPYC, Intel Xeon).", "r²SCAN relaxation in our DFT code, 128 runs (167 atoms): 120 to 1,335 s each on 16 vCPUs (AMD EPYC, Intel Xeon).", "HSE06 single point in our DFT code, 4 runs (167 atoms): 457 to 1,070 s each on 16 vCPUs (AMD EPYC, Intel Xeon)."]}